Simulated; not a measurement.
{"material": "AlN with Nd on 16.7% of the cation sites, stress-free", "series": ["AlN with 8 X on cation sites, in a cell of 48 formula units, stress-free: the element X changes", "AlN with n Nd on cation sites, in a cell of 48 formula units, stress-free: the number n changes"], "method": "Plane-wave PAW DFT in our DFT code, with static nuclei, in a neutral periodic cell of 48 formula units, Al40Nd8N48. Structures were searched with the learned potential PET-MAD, which also proposed the steps, and relaxed on r²SCAN+rVV10's forces at the k-point (¼, ¼, ¼). Values in r²SCAN, PBEsol and LDA are each relaxed again in that functional, on its own lattice, and HSE06's are single points on the r²SCAN+rVV10 structures. Energies, gaps and charges are taken on four k-points that include Γ, after a search for lower electronic states, which also tries spin in the main method, and in the others if the gap is narrow. A gap is between the last filled and the first empty level there, a defect's included. The smooth cutoff is centred at 570 eV, or 510 eV in HSE06. The cell's size and c/a are free, and it keeps its hexagonal or cubic shape. The cations are in one fixed quasi-random arrangement. The 4f shell of Nd is held in the core. Coordinations are Hoppe's effective ones, with their weighted bond lengths. The layered structure is the wurtzite's own cell, relaxed with each column's mean buckling held at zero, so it needn't be a minimum. Rock salt and zinc blende have a quasi-random arrangement of their own. Two cells' levels are lined up by the mean electrostatic potential at their N atoms. There is no vibrational, surface or interface energy.", "known_errors": ["The checks against measurements give mean differences, for r²SCAN+rVV10 unless another method is named. Our marks were set beforehand. A value's is in brackets, and changes between compositions or stresses have to be within 50% of their size, with 80% going the right way.", "The lattice constant a, against AlScN and GaScN films: 0.8% off on 13 values (mark 1%); the changes are 31% off; 9 of 9 go the right way. This met our marks.", "The ratio c/a, against AlScN, AlBN, GaScN and ZnMgO films: 0.9% off on 20 values (mark 1.5%); the changes are 33% off; 12 of 12 go the right way. This met our marks.", "The HSE06 gap, against AlScN, AlBN, AlYN and ZnMgO films: 12% off on 13 values (mark 10%); the changes are 39% off; 7 of 8 go the right way. This missed our marks.", "The dopant's share past which rock salt is lower than wurtzite, against where it first appears in films: 33% off on 4 values (mark 25%). This missed our marks. It's 49% against 35 to 40% in AlScN, 37% against 58% in ZnMgO, and 19% against 30% in AlCrN.", "Other dopants weren't checked, nor the effects of vacancies or strain.", "VASP's r²SCAN+rVV10 differs by 1% on 7 energies (of 339 meV per formula unit on average).", "In undoped crystals, on 33 energies (of 350 meV per formula unit on average), the differences from the RPA are 3% for r²SCAN+rVV10, 5% for r²SCAN, 9% for PBEsol, 6% for LDA and 4% for HSE06.", "A doped cell's stress-free phases are searched twice, the second time harder. So a lower form may remain.", "Another quasi-random arrangement of the dopants changed 36 energies between phases by 5% on average, and 27 meV per formula unit at most."], "energy_over_the_wurtzite_phase_meV_per_formula_unit": {"layered hexagonal (held flat)": {"r²SCAN+rVV10": 302.2, "r²SCAN": 308.2, "PBEsol": 250.6, "LDA": 255.7, "HSE06": 291.9, "methods_agree_on_the_sign": "yes"}, "zinc blende": {"r²SCAN+rVV10": 64.6, "r²SCAN": 64.9, "PBEsol": 62.7, "LDA": 62.9, "HSE06": 71.4, "methods_agree_on_the_sign": "yes"}}, "lowest_of_these": {"r²SCAN+rVV10": "wurtzite", "r²SCAN": "wurtzite", "PBEsol": "wurtzite", "LDA": "wurtzite", "HSE06": "wurtzite"}, "changes": {"from": "AlN, stress-free", "the layered hexagonal (held flat) phase's energy over the wurtzite phase's, in meV per formula unit": {"r²SCAN+rVV10": 84.8, "r²SCAN": 80.8, "PBEsol": 65.9, "LDA": 74.5, "HSE06": 76.0, "methods_agree_on_the_sign": "yes"}, "the zinc blende phase's energy over the wurtzite phase's, in meV per formula unit": {"r²SCAN+rVV10": 16.7, "r²SCAN": 16.6, "PBEsol": 18.2, "LDA": 17.8, "HSE06": 19.1, "methods_agree_on_the_sign": "yes"}, "the wurtzite phase's gap, in eV": {"r²SCAN+rVV10": -1.55, "r²SCAN": -1.53, "PBEsol": -1.35, "LDA": -1.54, "HSE06": -1.55, "methods_agree_on_the_sign": "yes"}, "the wurtzite phase's last filled and first empty levels, in eV": {"HSE06": [0.51, -1.04]}}, "phases": {"wurtzite": {"search": "PET-MAD relaxed 51 starts, of which 51 kept this phase, and r²SCAN+rVV10 refined 2.", "r²SCAN+rVV10": {"a_A": 3.237, "c_A": 5.155, "c_over_a": 1.592, "mean_u": 0.3835, "least_and_most_buckling_of_a_column_A": [0.14, 0.75], "volume_per_cation_site_A3": 23.39, "by_element": {"Al": {"coordination": 3.9, "bond_A": 1.912, "bader_charge_e": 2.48}, "Nd": {"coordination": 4.1, "bond_A": 2.293, "bader_charge_e": 1.85}, "N": {"coordination": 3.5, "bond_A": 1.924, "bader_charge_e": -2.38}}}, "r²SCAN": {"a_A": 3.242, "c_A": 5.163}, "PBEsol": {"a_A": 3.244, "c_A": 5.149}, "LDA": {"a_A": 3.218, "c_A": 5.11}, "gap_eV": {"r²SCAN+rVV10": 3.34, "r²SCAN": 3.37, "PBEsol": 2.76, "LDA": 2.88, "HSE06": 4.08}}, "layered hexagonal (held flat)": {"r²SCAN+rVV10": {"a_A": 3.424, "c_A": 4.48, "c_over_a": 1.308, "mean_u": 0.5, "least_and_most_buckling_of_a_column_A": [0.0, 0.0], "volume_per_cation_site_A3": 22.75, "by_element": {"Al": {"coordination": 4.0, "bond_A": 1.941, "bader_charge_e": 2.5}, "Nd": {"coordination": 4.8, "bond_A": 2.319, "bader_charge_e": 1.86}, "N": {"coordination": 3.6, "bond_A": 1.952, "bader_charge_e": -2.39}}}, "r²SCAN": {"a_A": 3.427, "c_A": 4.502}, "PBEsol": {"a_A": 3.44, "c_A": 4.434}, "LDA": {"a_A": 3.414, "c_A": 4.391}, "gap_eV": {"r²SCAN+rVV10": 2.35, "r²SCAN": 2.38, "PBEsol": 1.96, "LDA": 1.92, "HSE06": 3.02}, "last_filled_and_first_empty_levels'_shifts_from_the_wurtzite_phase_eV": {"HSE06": [0.81, -0.26]}}, "rock salt": {"search": "PET-MAD relaxed 27 starts, of which 0 kept this phase, and r²SCAN+rVV10 refined 2.", "not_found": "In r²SCAN+rVV10 it distorted past our own limit of 0.40 Å rms. It ended 0.49 Å rms from that lattice's sites. That end lies at +439.3 meV per formula unit from the wurtzite phase."}, "zinc blende": {"search": "PET-MAD relaxed 51 starts, of which 51 kept this phase, and r²SCAN+rVV10 refined 2.", "r²SCAN+rVV10": {"a_A": 4.54, "volume_per_cation_site_A3": 23.39, "by_element": {"Al": {"coordination": 4.0, "bond_A": 1.912, "bader_charge_e": 2.48}, "Nd": {"coordination": 4.0, "bond_A": 2.289, "bader_charge_e": 1.82}, "N": {"coordination": 3.5, "bond_A": 1.924, "bader_charge_e": -2.37}}}, "r²SCAN": {"a_A": 4.547}, "PBEsol": {"a_A": 4.545}, "LDA": {"a_A": 4.509}, "gap_eV": {"r²SCAN+rVV10": 3.13, "r²SCAN": 3.17, "PBEsol": 2.65, "LDA": 2.69, "HSE06": 3.82}, "last_filled_and_first_empty_levels'_shifts_from_the_wurtzite_phase_eV": {"HSE06": [-0.07, -0.34]}}}, "r²SCAN+rVV10_structure_of_the_wurtzite_phase": {"cell_A": [[9.712, 0.0, 0.0], [0.0, 11.214, 0.0], [0.0, 0.0, 10.309]], "fractional_positions": {"Al": "0.0035 0.9998 0.9979; 0.1601 0.2467 0.9960; 0.9950 0.1597 0.2431; 0.1614 0.4066 0.2416; 0.9907 0.0001 0.4991; 0.1504 0.2524 0.4928; 0.9954 0.1655 0.7475; 0.1595 0.4063 0.7544; 0.0109 0.5054 0.9931; 0.1581 0.7550 0.0053; 0.0059 0.6770 0.2468; 0.1556 0.9268 0.2452; 0.9932 0.5003 0.5099; 0.1485 0.7611 0.5032; 0.9936 0.6694 0.7503; 0.1516 0.9221 0.7566; 0.3268 0.9986 0.9990; 0.4982 0.2522 0.0076; 0.3270 0.1769 0.2416; 0.5099 0.3976 0.2451; 0.5072 0.2438 0.4886; 0.3260 0.1558 0.7534; 0.3288 0.4885 0.0167; 0.4963 0.7533 0.9975; 0.5043 0.9288 0.2556; 0.5126 0.7569 0.5177; 0.5004 0.9200 0.7529; 0.8315 0.2534 0.9876; 0.6720 0.1582 0.2573; 0.6768 0.9955 0.4996; 0.8326 0.2487 0.5094; 0.6666 0.1599 0.7381; 0.8426 0.4202 0.7515; 0.6662 0.5011 0.9996; 0.8480 0.7510 0.9937; 0.8442 0.9197 0.2570; 0.6788 0.5005 0.5165; 0.8354 0.7483 0.5113; 0.6783 0.6741 0.7548; 0.8423 0.9143 0.7448", "Nd": "0.3305 0.0079 0.4940; 0.5108 0.3928 0.7538; 0.3286 0.6724 0.2437; 0.3291 0.4891 0.4782; 0.3229 0.6737 0.7506; 0.6715 0.0045 0.9978; 0.8497 0.4101 0.2518; 0.6706 0.6778 0.2505", "N": "0.9970 0.0040 0.1842; 0.1533 0.2454 0.1811; 0.9911 0.1630 0.4355; 0.1204 0.4048 0.4219; 0.9965 0.0067 0.6856; 0.1607 0.2431 0.6866; 0.9966 0.1645 0.9338; 0.1662 0.4100 0.9411; 0.0358 0.5225 0.1739; 0.1460 0.7731 0.1837; 0.9950 0.6627 0.4385; 0.1351 0.9130 0.4265; 0.0063 0.5020 0.6970; 0.1290 0.7703 0.6841; 0.0065 0.6660 0.9337; 0.1641 0.9179 0.9439; 0.3298 0.0080 0.1996; 0.5072 0.2339 0.1905; 0.3264 0.2078 0.4219; 0.5406 0.4030 0.4368; 0.3230 0.9912 0.7150; 0.4913 0.2033 0.6659; 0.3319 0.1682 0.9431; 0.4951 0.4174 0.9702; 0.3363 0.4624 0.2044; 0.4989 0.7865 0.1713; 0.3312 0.7000 0.4814; 0.5263 0.9075 0.4378; 0.3145 0.4794 0.6939; 0.5274 0.7639 0.6978; 0.3274 0.6590 0.9850; 0.4755 0.9084 0.9321; 0.6751 0.9971 0.2197; 0.8283 0.2209 0.1711; 0.6747 0.1616 0.4435; 0.8343 0.4143 0.4756; 0.6742 0.9961 0.6963; 0.8315 0.2505 0.6943; 0.6579 0.1996 0.9175; 0.8406 0.4215 0.9454; 0.6524 0.4889 0.1783; 0.8607 0.7671 0.1771; 0.6694 0.6635 0.4729; 0.8357 0.9100 0.4458; 0.6907 0.5136 0.7008; 0.8370 0.7519 0.6945; 0.6704 0.6709 0.9479; 0.8617 0.9063 0.9261"}}, "run_times": ["one phase's search with PET-MAD, and its r²SCAN+rVV10 relaxations in our DFT code, 6 runs (96 atoms): 94 to 639 s each on 8 vCPUs (AMD EPYC, Intel Xeon).", "one route's r²SCAN+rVV10 relaxations and elastic bands in our DFT code, with starts and steps from PET-MAD (96 atoms): 2,113 s on 8 vCPUs (Intel Xeon).", "r²SCAN+rVV10 single points in our DFT code, with a search for lower electronic states and Bader charges (96 atoms): 762 s on 8 vCPUs (AMD EPYC).", "the phases, bands and saddle relaxed again in r²SCAN, in our DFT code, with steps from PET-MAD (96 atoms): 440 s on 8 vCPUs (AMD EPYC).", "r²SCAN single points in our DFT code, with a search for lower electronic states (96 atoms): 168 s on 8 vCPUs (AMD EPYC).", "the phases, bands and saddle relaxed again in PBEsol, in our DFT code, with steps from PET-MAD (96 atoms): 380 s on 8 vCPUs (AMD EPYC).", "PBEsol single points in our DFT code, with a search for lower electronic states (96 atoms): 128 s on 8 vCPUs (AMD EPYC).", "the phases, bands and saddle relaxed again in LDA, in our DFT code, with steps from PET-MAD (96 atoms): 670 s on 8 vCPUs (Intel Xeon).", "LDA single points in our DFT code, with a search for lower electronic states (96 atoms): 168 s on 8 vCPUs (AMD EPYC).", "HSE06 single points in our DFT code, with a search for lower electronic states (96 atoms): 29 s on one H100."]}